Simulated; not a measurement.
{"step": "AlHF* → AlH* + F*", "face": "RuAl(100)", "about": "Part of a network of reactions for the thermal atomic layer deposition of RuAl on itself. The slab was cut from the crystal at rev-vdW-DF2's lattice (a = 2.993 Å), and is 8.8 Å thick, with its lowest 57% of atoms held and Al outermost. In rev-vdW-DF2 it had the lowest surface energy of 8 endings of 5 low-index faces that aren't polar, each in its smallest cell, at chemical potentials midway between those of the film's equilibria with its two neighbouring solids. In rev-vdW-DF2's tests of this slab with Cl, CO and an adatom, a finer k-mesh than the energies' moved an energy of adsorption by up to 0.02 eV (0.9%), a wider cell (where the site was the same) by 0.02 eV (0.9%), and more held layers by 0.02 eV (1.2%), where the percentages are of those energies' mean size.", "method": "Plane-wave PAW DFT in our DFT code. rev-vdW-DF2 made the structures and vibrations, from starts that learned potentials proposed, and r²SCAN+rVV10, optB88-vdW and RPBE are single points on those structures. optB88-vdW is close kin to rev-vdW-DF2, so their agreement shows little, and RPBE has no dispersion, so it binds large fragments too weakly. A star marks what is adsorbed. Each fragment is alone in its cell on a clean face, where a film that grows is crowded and rough. Energies are electronic, with no zero-point energy unless they say so. The slab is Al48Ru36, with its lowest 48 atoms held, in a cell of 1.07 nm² by 25 Å, with a dipole correction. Its k-mesh is 2×2 shifted for structures and 3×3 for energies, which are extrapolated from a Gaussian smearing of 0.2 eV. Each energy had a search for lower electronic states. rev-vdW-DF2's also tested for a magnet, and the other methods have spin only where it found one. Wavenumbers are with the slab held still, so by the reduced mass the stretch of a bond to one of its atoms is too low, by up to about half where that atom is much the lighter. Reactants and products are each at their lowest found, and apart, from runs that aren't among those timed here. Atoms count as bonded within 1.22 times the sum of their covalent radii plus 0.1 Å, and hollows of different stacking aren't told apart.", "search": "The learned potential PET-MAD began 18 scans and 40 guesses with the bonds half made, and refined the lowest, which it also tried at 24 other places. Another learned potential climbed from 32 copies of the lowest tops. DFT tried 2 of the lowest paths, and a lower one may exist. Moves between sites and conformers are taken to be faster than the step. One calculator jumped between all these structures, which is the likely cause of any warning on its trajectory's energy.", "known_errors": ["Against 15 barriers of small molecules on Ru, Rh, Ir and NiAl, derived from measurements (three are those of functionals that match molecular beams, one of them RPBE), the mean absolute error was 0.41 eV (46% of the mean size) in rev-vdW-DF2, 0.50 (55%) in r²SCAN+rVV10, 0.35 (39%) in optB88-vdW and 0.16 (18%) in RPBE. On average rev-vdW-DF2 put the 7 from the gas 0.56 eV (77%) too low, the 5 splittings on the surface 0.29 eV (31%) too low and the 3 recombinations 0.28 eV (22%) too high. In rev-vdW-DF2, 29 differences between them of over 0.2 eV (0.87 on average) were 58% off, and 86% had the right sign. So rev-vdW-DF2 missed our pass mark (0.2 eV and 25%, with differences under 50% off and 85% right in sign). RPBE met it. Trends between faces are barely tested. No measured case had a halogen, a precursor or a large ligand, or was on Mo or a silicide.", "In all 26 whole reactions that were checked against tabulated enthalpies (of metal halides, carbonyls and RuO₄), all four methods put the way from the gaseous precursor to the film too far uphill, by a mean 1.6 to 1.9 eV a molecule (47% to 57% of the mean size). Their spread doesn't show this error, and how it's shared among the steps is unknown.", "A random 162 steps were searched again on PET-MAD alone, about three times as hard and from another seed. In rev-vdW-DF2 its top was over 0.1 eV lower (about 14% of a typical barrier) in 24, and that much higher in 11. Only 10 of the lower ones were converged saddles that lead to the products, and those were at most 0.5 eV lower.", "As a test of the program alone, VASP made r²SCAN+rVV10 single points on the same structures for 1099 steps of smaller fragments without spin. Its barriers differed from our DFT code's by a mean 0.004 eV (0.6% of their mean size), and by at most 0.03."], "outcome": "The top is a saddle that was converged on DFT's forces, with a negative curvature along its mode. DFT relaxations from its two sides gave the structures before and after it. Those could stop at 0.05 eV/Å, so either may be a shelf and no true minimum.", "top_above_the_reactants_eV": {"rev-vdW-DF2": 0.58, "r²SCAN+rVV10": 0.77, "optB88-vdW": 0.53, "RPBE": 0.54, "range": "0.24 eV, 40% of their mean size (0.24 eV without RPBE)"}, "reaction_energy_eV": {"rev-vdW-DF2": 0.29, "r²SCAN+rVV10": 0.44, "optB88-vdW": 0.27, "RPBE": 0.13, "range": "0.31 eV, 110% of their mean size (0.17 eV without RPBE)", "signs": "agree"}, "rates": {"about": "By transition-state theory, at kT/h over the highest in free energy of the top and the two sides, with no tunnelling, diffusion or count of equivalent paths. Where two fragments meet, a constant is per site, and is to be multiplied by both coverages. The adsorbate's atoms vibrate harmonically on a rigid slab, with imaginary modes and those under 50 cm⁻¹ raised to that, which understates the entropy of what is loosely bound.", "°C": [200, 300, 400], "forward": {"rev-vdW-DF2_zero_point_change_to_the_top_eV": -0.02, "rev-vdW-DF2_prefactor_over_the_top_at_300_°C_per_s": "9.1e+12", "log10_rate_constant_per_s": {"rev-vdW-DF2": [7.0, 8.0, 8.8], "r²SCAN+rVV10": [4.9, 6.4, 7.4], "optB88-vdW": [7.5, 8.5, 9.2], "RPBE": [7.4, 8.4, 9.1], "range": [2.6, 2.1, 1.8], "range_without_RPBE": [2.6, 2.1, 1.8]}}, "backward": {"rev-vdW-DF2_zero_point_change_to_the_top_eV": 0.0, "rev-vdW-DF2_prefactor_over_the_top_at_300_°C_per_s": "2.7e+12", "log10_rate_constant_per_s": {"rev-vdW-DF2": [9.3, 9.9, 10.3], "r²SCAN+rVV10": [9.0, 9.6, 10.0], "optB88-vdW": [9.7, 10.2, 10.5], "RPBE": [8.1, 8.8, 9.4], "range": [1.6, 1.4, 1.1], "range_without_RPBE": [0.7, 0.6, 0.5]}}}, "in_rev-vdW-DF2": {"apart": {"AlHF*": "Al to 4 Al and 1 Ru; F to 1 Al; H to 1 Al", "AlH*": "Al to 4 Al; H to 1 Al", "F*": "F to 1 Al"}, "along_the_path": {"before": {"eV_against_the_top_on_the_structures_mesh": -0.57, "parting_Al1–F2_Å": 1.91, "bonded": "Al to 4 Al and 1 Ru; F to 1 Al; H to 1 Al"}, "top": {"eV_against_the_top_on_the_structures_mesh": 0.0, "parting_Al1–F2_Å": 3.58, "bonded": "Al to 2 Al; F to 1 Al; H to 1 Al"}, "after": {"eV_against_the_top_on_the_structures_mesh": -0.2, "parting_Al1–F2_Å": 4.71, "bonded": "Al to 4 Al; F to 1 Al; H to 1 Al"}}, "at_the_top": {"bonds_to_the_slab_Å": {"Al1–Al(s)": [2.61, 2.8], "F2–Al(s)": [1.71], "H3–Al(s)": [1.76]}, "own_bonds_Å": {"Al1–H3": 1.73}, "bader_charge_e": -1.37, "bader_charges_e": {"Al1": 0.42, "F2": -0.92, "H3": -0.87}, "work_function_eV": {"clean": 3.36, "with_it": 4.02}, "largest_move_of_a_slab_atom_Å": 0.23, "wavenumbers_cm-1": "60i 105 114 175 187 502 532 1124 1399", "structure_Å": "Al1 0.00 0.00 2.24; F2 -3.14 -1.70 1.95; H3 -1.47 0.81 1.85; Al(s) -1.59 0.83 0.09; Al(s) 1.01 -0.94 0.03; Al(s) -3.19 -1.70 0.23"}}, "run_times": ["a search for a fragment's poses with the learned potential PET-MAD (87 atoms): 97 s on 16 vCPUs (AMD EPYC).", "a search for a step's saddles with the learned potential PET-MAD (87 atoms): 611 s on 16 vCPUs (Intel Xeon).", "rev-vdW-DF2 search for a saddle and its ends in our DFT code, with the learned potential PET-MAD choosing the steps, 2 runs (87 atoms): 216 to 405 s each on 16 vCPUs (AMD EPYC, Intel Xeon).", "rev-vdW-DF2 relaxation of a slab in our DFT code (84 atoms): 28 s on 16 vCPUs (AMD EPYC).", "rev-vdW-DF2 single point on a slab in our DFT code, with a search for lower electronic states, 3 runs (84 to 87 atoms): 19 to 194 s each on 16 vCPUs (AMD EPYC).", "r²SCAN+rVV10 single point on a slab in our DFT code, with a search for lower electronic states, 2 runs (84 to 87 atoms): 89 to 170 s each on 16 vCPUs (AMD EPYC, Intel Xeon).", "optB88-vdW single point on a slab in our DFT code, with a search for lower electronic states, 2 runs (84 to 87 atoms): 42 to 117 s each on 16 vCPUs (AMD EPYC, Intel Xeon).", "RPBE single point on a slab in our DFT code, with a search for lower electronic states, 2 runs (84 to 87 atoms): 21 to 25 s each on 16 vCPUs (AMD EPYC).", "searches for saddles and their ends with a learned potential, and not DFT (87 atoms): 18 s on one shared H100.", "rev-vdW-DF2 force constants of an adsorbate by finite differences in our DFT code (87 atoms): 462 s on 16 vCPUs (Intel Xeon)."]}